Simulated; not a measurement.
{"formula": "Cs3NaZn2Sn2", "space_group": "Pm", "property": "relaxed structure and formation energy", "method": {"name": "r²SCAN", "program": "dft", "known_error": "On alloys and other crystals with few anions or none in our tests, it missed measured formation enthalpies by 0.05 eV per atom and volumes by 1.5% on average. Its competing phases and elements may have used any of our builds. Put on one zero, their energies agreed within 0.13 meV per atom in nine of ten, but about one magnetic run in fifty ended in another state."}, "notes": ["The values with spin–orbit coupling rest on a further run, with no atom moved. All the others leave it out.", "The hull is built from a list of measured and predicted phases of these elements, in the same method. Most of those were relaxed by a learned potential and then loosely by DFT, which in a few left the potential's cell as it was.", "A label such as Cs1 counts that element's sites, in the structure's order.", "The formation energy is relative to bcc Cs, bcc Na, hcp Zn and grey Sn.", "Our list of phases has no other structure of this formula, so none was compared."], "caution": "Some of these results are doubtful; see the notes after them.", "structure": {"cell": {"a": 6.888, "b": 6.237, "c": 7.807, "beta": 105.14}, "sites": [["Cs", "1a", 0, 0, 0], ["Cs", "1a", 0.3725, 0, 0.6992], ["Cs", "1b", 0.1301, 0.5, 0.3613], ["Na", "1b", 0.7363, 0.5, 0.6507], ["Zn", "2c", 0.5912, 0.2322, 0.2186], ["Sn", "1a", 0.8052, 0, 0.4728], ["Sn", "1b", 0.4516, 0.5, 0.9635]], "relaxed_in": "r²SCAN", "before_relaxation": {"source": "a calculated one from the Open Quantum Materials Database", "space_group": "Pm", "cell": {"a": 7.023, "b": 6.697, "c": 7.325, "beta": 107.41}, "sites": [["Cs", "1a", 0, 0, 0], ["Cs", "1a", 0.364, 0, 0.6859], ["Cs", "1b", 0.068, 0.5, 0.3584], ["Na", "1b", 0.6909, 0.5, 0.6689], ["Zn", "2c", 0.5463, 0.2456, 0.2002], ["Sn", "1a", 0.7811, 0, 0.4447], ["Sn", "1b", 0.3601, 0.5, 0.9328]]}}, "values": {"formation_energy_eV_per_atom": -0.21, "energy_above_hull_meV_per_atom": 46, "cohesive_energy_eV_per_atom": 1.78, "band_gap_eV": 0.41, "gap_is_direct": false, "least_direct_gap_eV": 0.42, "density_g_per_cm3": 4.05, "volume_Å3_per_atom": 40.47, "magnetic_order": "none", "formation_energy_with_spin_orbit_eV_per_atom": -0.211, "band_gap_with_spin_orbit_eV": 0.4, "least_direct_gap_with_spin_orbit_eV": 0.42, "dimensions_of_bonding": 3, "is_polar": true, "nearest_neighbours_Å": {"Zn–Sn": 2.58, "Na–Sn": 3.5, "Cs–Sn": 3.7, "Cs–Cs": 3.9, "Cs–Zn": 3.93}, "neighbours": {"Cs1": "4 Cs (1 at 3.90, 2 at 4.14 and 1 at 4.35 Å), 4 Zn (2 at 3.93 and 2 at 4.24 Å), 4 Sn (1 at 3.98, 1 at 4.24 and 2 at 4.47 Å) and 2 Na at 4.23 Å [2 more Sn at 4.85 Å]", "Cs2": "4 Sn (2 at 3.70, 1 at 3.84 and 1 at 3.85 Å), 4 Cs (1 at 3.90, 2 at 4.14 and 1 at 4.35 Å), 2 Na at 4.08 Å and 2 Zn at 4.20 Å", "Cs3": "4 Zn (2 at 3.96 and 2 at 4.00 Å), 2 Na at 3.96 and 4.20 Å, 4 Sn (2 at 4.06, 1 at 4.26 and 1 at 4.64 Å) and 4 Cs at 4.14 Å [1 more Sn at 4.89 Å]", "Na": "3 Sn (2 at 3.50 and 1 at 3.51 Å), 2 Zn at 3.66 Å and 6 Cs at 3.96 to 4.23 Å", "Zn": "2 Sn at 2.58 and 2.59 Å (168° apart), 2 Zn at 2.90 and 3.34 Å, 1 Na at 3.66 Å and 5 Cs at 3.93 to 4.24 Å", "Sn1": "2 Zn at 2.59 Å (68° apart), 2 Na at 3.50 Å and 6 Cs at 3.84 to 4.24 Å", "Sn2": "2 Zn at 2.58 Å (81° apart), 1 Na at 3.51 Å and 6 Cs (2 at 3.70 and 4 at 4.26 to 4.64 Å) [3 more Cs at 4.85 to 4.89 Å]"}, "lowest_mixture_of_other_formulas": [{"formula": "Cs2ZnSn", "space_group": "Cmcm", "share_of_atoms": 0.649, "formation_energy_eV_per_atom": -0.258, "structure_is_from": "OQMD"}, {"formula": "Na6ZnSn2", "space_group": "C2/m", "share_of_atoms": 0.168, "formation_energy_eV_per_atom": -0.227, "structure_is_from": "the Materials Project"}, {"formula": "CsSn", "space_group": "P-43n", "share_of_atoms": 0.101, "formation_energy_eV_per_atom": -0.419, "structure_is_from": "the Materials Project"}, {"formula": "Na3Zn16", "space_group": "P4/nnc", "share_of_atoms": 0.082, "formation_energy_eV_per_atom": -0.101, "structure_is_by_analogy": true}], "energy_above_that_mixture_meV_per_atom": 46}, "notes_on_the_results": {"notes": ["DFT reaches this structure both by itself and after a learned potential has taken the relaxation's first steps. No distortion of lower symmetry was looked for, except any that an order of spins or orbitals brings, so the crystal may be unstable against one.", "With a gap as narrow as this crystal's, r²SCAN can put the wrong valley lowest, as it does in Ge.", "The crystal's relaxation moved far from the starting structure.", "No moments survive from a start with parallel spins.", "The band gap is indirect, from the zone-boundary point k = (0, 0, 0.5) to a point near k = (0.07, 0, 0.2). At their nearest, the two edges' k-points lie 0.24 Å⁻¹ apart. The least direct gap lies at the zone-boundary point k = (0, 0, 0.5). Here k is in the reciprocal axes of the conventional cell.", "In r²SCAN, a gap as narrow as this crystal's is often half the real one, or less."]}, "run_times": {"relaxation_and_ground_state": ["The learned potential PET-MAD, first guess at the structure, which DFT may not use (8 atoms): 17 s on 4 vCPUs (AMD EPYC).", "r²SCAN single point, 5 runs (8 atoms): from 19 s (36 k-points) to 55 s (192 k-points) on 4 vCPUs (Intel Xeon), summing to 3.0 min.", "r²SCAN relaxation, 2 runs (8 atoms): 11 s (120 k-points, 2 steps) and 18 s (60 k-points, 7 steps) on 16 vCPUs (Intel Xeon).", "r²SCAN relaxation, 2 runs (8 atoms, 30 k-points): 18 s (2 steps) and 33 s (6 steps) on 4 vCPUs (Intel Xeon).", "r²SCAN single point with band energies (8 atoms, 72 k-points, bands at 135 k-points): 18 s on 16 vCPUs (Intel Xeon).", "r²SCAN single point with band energies, 2 runs (8 atoms, 72 k-points): 34 s (bands at 10 k-points) and 40 s (bands at 27 k-points) on 4 vCPUs (Intel Xeon).", "r²SCAN+SOC single point with band energies (8 atoms, 36 k-points, bands at 15 k-points): 17 s on 16 vCPUs (Intel Xeon).", "Together these used 38 vCPU-minutes."]}}